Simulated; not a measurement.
{"fragment": "cyclo[CH(SiI)CHCHCHCH]", "formula": "SiC5H5I", "face": "tetragonal MoSi₂(110)", "about": "Part of a network of reactions for the thermal atomic layer deposition of MoSi2 on itself. The slab was cut from the crystal at rev-vdW-DF2's lattice (a = 3.215, c = 7.867 Å), and is 6.8 Å thick, with its lowest 50% of atoms held and Mo and Si outermost. In rev-vdW-DF2 its surface energy is 8% above that of the lowest face that was tried, (112), at chemical potentials midway between those of the film's equilibria with its two neighbouring solids. In rev-vdW-DF2's tests of this slab with Cl, CO and an adatom, a finer k-mesh than the energies' moved an energy of adsorption by up to 0.005 eV (0.2%), a wider cell (where the site was the same) by 0.007 eV (0.3%), and more held layers by 0.04 eV (2.1%), where the percentages are of those energies' mean size. The film is taken to be this form of the crystal, though it may grow in another, or be amorphous.", "method": "Plane-wave PAW DFT. rev-vdW-DF2 made the structures and vibrations, from starts that learned potentials proposed, and r²SCAN+rVV10, optB88-vdW and RPBE are single points on those structures. optB88-vdW is close kin to rev-vdW-DF2, so their agreement shows little, and RPBE has no dispersion, so it binds large fragments too weakly. A star marks what is adsorbed. Each fragment is alone in its cell on a clean face, where a film that grows is crowded and rough. Energies are electronic, with no zero-point energy unless they say so. The slab is Mo28Si56, with its lowest 42 atoms held, in a cell of 1.25 nm² by 25 Å, with a dipole correction. Its k-mesh is 2×2 shifted for structures and 3×3 for energies, which are extrapolated from a Gaussian smearing of 0.2 eV. Each energy had a search for lower electronic states. rev-vdW-DF2's also tested for a magnet, and the other methods have spin only where it found one. Free molecules and solids were relaxed in rev-vdW-DF2 too, in cells and meshes of their own, and each method has one cutoff for them and the slab. Atoms count as bonded within 1.22 times the sum of their covalent radii plus 0.1 Å, and hollows of different stacking aren't told apart. Wavenumbers are with the slab held still, so by the reduced mass the stretch of a bond to one of its atoms is too low, by up to about half where that atom is much the lighter.", "search": "The learned potential PET-MAD relaxed 112 starts, which were made by docking it at random sites. It then tried 96 changes to the lowest. Another learned potential relaxed 144 more starts. DFT relaxed 5 of the proposed structures.", "known_errors": ["Against 9 binding energies of H, O and small molecules on Ru, Rh and Ir, derived from measurements, the mean absolute error was 0.33 eV (29% of the mean size) in rev-vdW-DF2, 0.49 (43%) in r²SCAN+rVV10, 0.33 (29%) in optB88-vdW and 0.29 (25%) in RPBE. In rev-vdW-DF2, all of them were too strong. RPBE's error is mostly that of NH₃ and two alkanes, which it binds too weakly or not at all. In rev-vdW-DF2, 7 differences between them of over 0.2 eV (0.61 on average) were 25% off, and 100% had the right sign. So rev-vdW-DF2 missed our pass mark (0.2 eV and 25%, with differences under 50% off and 85% right in sign). Trends between faces are barely tested. No measured case had a halogen, a precursor or a large ligand, or was on Mo or a compound.", "A random 75 early fragments were searched again, about three times as hard and from another seed. In rev-vdW-DF2 that found a state over 0.1 eV lower (3% of a mean formation energy) in 6 of them, by at most 0.8 eV. The larger ones among them had had about 50 to 65 starts on PET-MAD, where later ones have 112."], "first_starts_that_became_something_else_on_PET-MAD": {"cyclo[CH(Si)CHCHCHCH]* + I*": 20, "[I][Si]1[CH]2[CH][CH][CH][CH]21*": 18, "(Cp)* + I* + Si*": 3, "(Cp)* + SiI*": 1, "others": 3}, "formation_energy_eV": {"reaction": "HI(g) + SiH4(g) + 5 CH4(g) → cyclo[CH(SiI)CHCHCHCH]* + 10 H2(g)", "rev-vdW-DF2": 2.59, "r²SCAN+rVV10": 3.38, "optB88-vdW": 2.77, "RPBE": 5.3, "range": "2.71 eV, 77% of their mean size (0.79 eV without RPBE)", "signs": "agree"}, "in_rev-vdW-DF2": {"bonded": "I to 1 Mo; Si to 1 Mo and 1 Si; C to 1 Mo (×2); C to 1 Si (×2)", "bonds_to_the_slab_Å": {"I1–Mo(s)": [2.93], "Si2–Mo(s)": [2.42], "Si2–Si(s)": [2.55], "C5–Mo(s)": [2.39], "C7–Mo(s)": [2.35], "C9–Si(s)": [1.96], "C11–Si(s)": [1.97]}, "own_bonds_Å": {"I1–Si2": 2.76, "Si2–C3": 1.93, "C3–C5": 1.51, "C5–C7": 1.42, "C7–C9": 1.51, "C3–C11": 1.54, "C9–C11": 1.55}, "bader_charge_e": -1.59, "bader_charges_e": {"I1": -0.39, "Si2": 0.76, "C3": -0.6, "C5": -0.16, "C7": -0.19, "C9": -0.55, "C11": -0.56}, "work_function_eV": {"clean": 4.45, "with_it": 4.17}, "d_band_centre_of_the_bonded_atoms_when_clean_eV": -0.11, "largest_move_of_a_slab_atom_Å": 0.25, "poses_and_their_eV_above_it_on_the_structures_mesh": [["I to 1 Mo; Si to 1 Mo and 1 Si; C to 1 Mo (×2); C to 1 Si (×2)", 0.0], ["I to 1 Mo; Si to 1 Mo and 1 Si; C to 1 Si (×2); C to 1 Mo (×2)", 0.0], ["I to 1 Mo; Si to 2 Mo and 2 Si; C to 1 Mo (×2)", 0.57]], "structure_Å": "I1 0.00 0.00 2.75; Si2 0.18 -2.65 2.01; C3 1.96 -3.01 2.67; H4 1.91 -3.12 3.78; C5 3.08 -2.07 2.31; H6 3.10 -1.05 2.71; C7 4.28 -2.80 2.10; H8 5.26 -2.46 2.44; C9 3.97 -4.27 1.97; H10 4.45 -4.90 2.74; C11 2.42 -4.31 2.00; H12 2.01 -5.22 2.48; Mo(s) 0.17 0.80 -0.06; Si(s) 1.13 -1.60 -0.12; Mo(s) -0.67 -3.57 -0.07; Mo(s) 3.66 -1.98 -0.01; Si(s) 4.56 -4.76 0.17; Si(s) 1.84 -4.26 0.12"}, "doubts": ["Some of these results are doubtful; see the notes after them."], "notes_on_the_results": {"doubts": ["In DFT 2 of its 5 starts didn't stay whole, and the lowest of those became cyclo[CH(Si)CHCHCHCH]* + I*, so this minimum may be a high and short-lived one, whose energy is no guide to how strongly the face binds it."]}, "run_times": ["a search for a fragment's poses with the learned potential PET-MAD (96 atoms): 780 s on 16 vCPUs (AMD EPYC).", "relaxations with a learned potential, and not DFT (96 atoms): 26 s on one shared H100.", "rev-vdW-DF2 relaxation of a slab, 6 runs (84 to 96 atoms): 23 to 671 s each on 16 vCPUs (AMD EPYC, Intel Xeon).", "rev-vdW-DF2 single point on a slab, with a search for lower electronic states, 3 runs (84 to 96 atoms): 23 to 455 s each on 16 vCPUs (AMD EPYC, Intel Xeon).", "r²SCAN+rVV10 single point on a slab, with a search for lower electronic states, 2 runs (84 to 96 atoms): 89 to 124 s each on 16 vCPUs (AMD EPYC).", "optB88-vdW single point on a slab, with a search for lower electronic states, 2 runs (84 to 96 atoms): 34 to 59 s each on 16 vCPUs (AMD EPYC).", "RPBE single point on a slab, with a search for lower electronic states, 2 runs (84 to 96 atoms): 37 to 38 s each on 16 vCPUs (AMD EPYC).", "rev-vdW-DF2 force constants of an adsorbate by finite differences in the DFT code, 2 runs (96 atoms): 546 to 563 s each on 16 vCPUs (AMD EPYC)."]}